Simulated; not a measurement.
{"formula": "LaInBi2", "space_group": "P4/mmm", "property": "electric field gradients and quadrupole couplings", "method": {"name": "r²SCAN+rVV10", "program": "dft", "known_error": "In our tests on 74 crystals, 83 quadrupole couplings of various elements lay typically 10% from the measured ones, and within 25% four times in five, though small ones can be far off."}, "notes": ["The gradients are for atoms at rest. Vzz is the tensor's principal value of largest size. A coupling is the size of eQVzz/h, for the isotope's tabulated quadrupole moment Q (Stone, IAEA, INDC(NDS)-0833, 2021, and for Bi arXiv:2503.19488). The gradients are calculated with harder PAW data than usual, which can change the gradients at elements other than Bi by about a tenth.", "Spin–orbit coupling is left out, which can move the gradients at and beside In and Bi. In our tests it moved some heavy elements' by next to nothing, and Bi's in Bi₂Se₃ by over half."], "caution": "Some of these results are doubtful; see the notes after them.", "values": {"sites": {"La": {"Vzz_1e21_V_per_m2": 1.34, "asymmetry": 0.0, "isotope": "139La", "quadrupole_coupling_size_MHz": 6.66, "highest_NQR_line_MHz": 1.43}, "In": {"Vzz_1e21_V_per_m2": -13.0, "asymmetry": 0.0, "isotope": "115In", "quadrupole_coupling_size_MHz": 242, "highest_NQR_line_MHz": 40.3}, "Bi": {"Vzz_1e21_V_per_m2": 60.2, "asymmetry": 0.0, "Vzz_axis": "along c (towards a neighbouring Bi)", "isotope": "209Bi", "quadrupole_coupling_size_MHz": 614, "highest_NQR_line_MHz": 102}}}, "structure": {"cell": {"a": 4.318, "c": 6.626}, "sites": [["La", "1a", 0, 0, 0], ["In", "1b", 0, 0, 0.5], ["Bi", "2h", 0.5, 0.5, 0.2457]], "relaxed_in": "r²SCAN+rVV10", "starting_structure": "a calculated one from the Alexandria database"}, "ground_state": {"method": "r²SCAN+rVV10", "program": "dft", "energy_above_hull_meV_per_atom": 88, "magnetic_order": "none"}, "notes_on_the_results": {"notes": ["By Löwdin's projections, Bi's p orbital along the axis of Vzz holds 0.95 electrons, and the two across it 1.19 each on average. These counts move charge from anions to cations, so they compare only between sites with like neighbours, and to about 0.03 electron. In our tests such counts followed large changes of a gradient, but not always those of about 10%.", "At La and In, a coarser mesh of k-points may change the gradient by up to a quarter, or by 0.04 × 10²¹ V/m² where it is small.", "The remaining notes are on the crystal's structure and ground state.", "Another structure of this formula, one built by analogy with a form of LaGaBi₂, in space group P6/mmm, lies 80 meV per atom below the crystal."]}, "run_times": {"this_property": ["r²SCAN+rVV10 single point with electric field gradients, 2 runs (4 atoms, 800 eV cutoff): 28 s (3,136 k-points) and 74 s (8,112 k-points) on 16 vCPUs (Intel Xeon).", "r²SCAN+rVV10 single point (4 atoms, 1,690 k-points): 38 s on 4 vCPUs (Intel Xeon).", "Together these used 30 vCPU-minutes."]}}